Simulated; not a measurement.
{"formula": "Ta2CoRh5", "space_group": "Pbam", "property": "magnetic ground state among collinear orders", "method": {"name": "r²SCAN", "program": "dft", "known_error": "On metals of V to Ni other than oxides and halides in our tests, it told rightly whether a magnet has a net moment or is an antiferromagnet in 82 of 96, made strong magnets' net moments 14% too large on average, and gave moments to 13 of 22 that have no magnetic order. Its competing phases and elements may have used any of our builds. Put on one zero, their energies agreed within 0.13 meV per atom in nine of ten, but about one magnetic run in fifty ended in another state."}, "notes": ["The moments are spins alone, and a site's is that within a sphere whose radius is about 0.4 of its atom's shortest bond.", "A label such as Rh2 counts that element's sites, in the structure's order.", "The values with spin–orbit coupling rest on a further run, with no atom moved and the spins started along c. All the others leave it out.", "r²SCAN puts the magnetic metals Cr, Fe and Co too low in energy beside many of their compounds, so one that has been made can seem unstable, most of all where that element is among its competing phases.", "Plain r²SCAN's moments in the antiferromagnetic metals that we tested were about right where the measured ones are large, but 1 to 2 μB too high where those are about 2 μB or less. Plain r²SCAN also gives moments, small or large, to many metals that have no magnetic order."], "caution": "Some of these results are doubtful; see the notes after them.", "structure": {"cell": {"a": 5.427, "b": 10.844, "c": 3.848}, "sites": [["Ta", "4g", 0.2572, 0.1252, 0], ["Co", "2b", 0, 0, 0.5], ["Rh", "2d", 0, 0.5, 0.5], ["Rh", "4g", 0.2349, 0.8797, 0], ["Rh", "4h", 0.015, 0.2482, 0.5]], "relaxed_in": "r²SCAN", "starting_structure": "a calculated one from the Alexandria database"}, "values": {"magnetic_order": "antiferromagnetic", "kind_of_order_is_decided_in_this_method": true, "net_moment_μB_per_formula_unit": 0.0, "site_moments_μB": {"Ta": [0.03, -0.03], "Co": [1.72, -1.72], "Rh2": [0.11, -0.11, 0.08, -0.08], "Rh3": [0.06, -0.06]}, "with_spin_orbit": {"sizes_of_spin_moments_μB": {"Co": 1.72}}, "without_it_on_the_same_k_points": {"sizes_of_spin_moments_μB": {"Co": 1.73}}, "list_of_orders": [{"order": "the ground state's order (spins opposed in none of the Co–Co pairs at 3.84 Å, all at 5.43 Å and half at 6.06 Å)", "energy_meV_per_magnetic_atom": -70}, {"order": "spins opposed in all of the Co–Co pairs at 3.84 Å, all at 5.43 Å and half at 6.06 Å", "energy_meV_per_magnetic_atom": -50}, {"order": "spins opposed in none of the Co–Co pairs at 3.84 Å, none at 5.43 Å and all at 6.06 Å", "energy_meV_per_magnetic_atom": -43}, {"order": "spins opposed in none of the Co–Co pairs at 3.84 Å, none at 5.43 Å and half at 6.06 Å", "energy_meV_per_magnetic_atom": -25}, {"order": "parallel spins", "energy_meV_per_magnetic_atom": 0}]}, "ground_state": {"method": "r²SCAN", "program": "dft", "energy_above_hull_meV_per_atom": 4}, "notes_on_the_results": {"notes": ["By their coarse meshes of k-points, the list's energies can be several meV off.", "Spins are parallel out to 3.85 Å, and opposed in all of the Co–Co pairs at 5.43 Å and in half at 6.06 Å. The spins form (100) layers 2.7 Å apart, two up and two down.", "This is the lowest state found from nine collinear starts. The list's distances and energies, per Co, are from rougher runs with fewer k-points, on the structure relaxed from parallel spins. With the two compared states relaxed and with the full k-points, this state lies 72 meV per Co below parallel spins. The list leaves out further states, from −7.3 up."]}}